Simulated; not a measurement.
{"subject": "Diffusion of one Co adatom on Ru(0001) with Mo in a quarter of its top layer", "series": ["Adatoms on Ru(0001) with Mo in a quarter of its top layer, in which the adatom changes", "Co adatoms on Ru(0001), with a solute in a quarter of its top layer, in which the solute changes"], "substrate": "The cell has Mo₄Ru₆₀ and one adatom, in 10.79 × 10.79 Å at 60°, and is 21.9 Å high. It was cut from the hcp crystal (a = 2.697 Å in r²SCAN+rVV10, and r²SCAN+rVV10's c/a of 1.577), with close-packed rows along x, and its lowest 32 atoms are held. The added element's arrangement is a chosen model, p(2×2), and wasn't compared with others, such as mixed, clustered or misfitted ones. The clean slab was relaxed in each semilocal method, also from one random shake, which found nothing lower by over 0.02 eV. No other reconstruction was tried, whatever the real face does.", "method": {"r²SCAN+rVV10": "Plane-wave PAW in the DFT code, with a cutoff of 510 eV (the middle of a smooth one), 3 × 3 k-points centred on Γ, Gaussian smearing of 0.15 eV extrapolated to zero, and a dipole correction. Spin is collinear, with a free moment. Each site and saddle is converged to 0.03 eV/Å on DFT's own forces, and each saddle's DFT curvature along its path is negative or nearly zero, unless a doubt says otherwise. Forces had an SCF tolerance of 1e-6 eV an atom, which is looser than the default. Each energy had the default, and the program's search for lower electronic states.", "PBEsol": "Converged in the same way at its own lattice constant (-0.2%), with a cutoff of 420 eV. Its points began at r²SCAN+rVV10's, and it had no search of its own for other sites or paths.", "RPBE": "Converged in the same way at its own lattice constant (+1.4%), with a cutoff of 420 eV. Its points began at r²SCAN+rVV10's, and it had no search of its own for other sites or paths.", "search": "The learned potential PET-OMat-S v1.0.0, corrected to this case's 14 r²SCAN+rVV10 points, proposed the structures. From 9 unlike places it found 3 sites and traced 1 path between sites, and 5 exchanges with one surface atom, of which DFT followed the lowest if it came within about 0.6 eV of the hops. Every energy here is DFT's, but which sites a saddle joins, and the stability of each point in other directions, rest on that corrected potential. An exchange that DFT didn't follow can still end far below the adatom's lowest site.", "left_out": "The energies have no zero-point or thermal part, and no spin–orbit coupling. The cell is neutral, and the surface has no defects but those named."}, "known_errors": ["No measurement on a strained, capped, alloyed or partly covered metal was compared. Against 87 measured barriers on flat faces, mostly of metals, r²SCAN+rVV10's median error is 26% (0.08 eV), more often too high than too low, which misses our mark of 20%. Between cases that share an adatom or a substrate and differ by over 0.1 eV, it has the right order in 169 of 186 pairs, with a mean error of 47% of the mean difference. The measurements have errors too, and those of different laboratories sometimes differ severalfold. On the 67 that all three have, the median errors are 25% in r²SCAN+rVV10, 26% in PBEsol and 19% in RPBE.", "Against 26 measured adsorption energies of metal atoms, nearly all on metals, r²SCAN+rVV10's median error is 26% (0.53 eV; always guessing the measured median gives 15%), and it binds too strongly in 21. That misses our mark of 10%.", "A harder search from other starts, begun on another potential, was made for 24 random cases of this sort. It changed none of 31 barriers by over 0.03 eV, and 2 more had a value in only one of the searches. Rearranged structures are only met by chance, and it met one over 0.1 eV below the usual search's lowest in 1 of those cases. In one its lowest site was 1.6 eV (20%) higher.", "In 15 random cases on flat metals, two more layers with a finer k-mesh and more vacuum changed barriers by a mean of 0.01 eV (2% of their mean size) and at most 0.03 eV, and adsorption energies by a mean of 0.04 eV (1% or less of their mean size) and at most 0.14 eV. In 1 case the larger cell gave no barrier. In one more the two cells' lowest sites were unlike structures, 2.8 eV apart.", "In 11 random cases on flat metals, a wider cell changed barriers by a mean of 0.01 eV (3% of their mean size) and at most 0.07 eV, and adsorption energies by a mean of 0.04 eV (1% of their mean size) and at most 0.11 eV. In one more the two cells' lowest sites were unlike structures, 1.1 eV apart."], "meanings": "An adsorption energy is from the clean slab and the free atom, and is negative where the atom binds. A barrier for hopping is the highest saddle on the lowest route that was found from the adatom's lowest site to a copy of it, less that site's energy. A structure counts as rearranged, and not as a site, if an atom of the slab has left its place, or if the adatom lies over 2 Å below where it would touch the slab from above (by covalent radii).", "energies_eV": {"barrier for hopping, in the easiest direction": {"r²SCAN+rVV10": 0.355, "PBEsol": 0.386, "RPBE": 0.317}, "adsorption energy": {"r²SCAN+rVV10": -4.171, "PBEsol": -4.891, "RPBE": -3.643}}, "agreement_between_methods": ["The barrier for hopping spans 0.069 eV among these 3 methods, or 20% of their mean size.", "The adsorption energy spans 1.248 eV among these 3 methods, or 29% of their mean size.", "They agree on the sign of each energy that more than one of them gives."], "rates_per_second": {"about": "At 25, 100, 250 and 400 °C, for crossing one copy of that saddle from the site that its barrier counts from, by transition-state theory with no tunnelling or recrossing. Every method takes r²SCAN+rVV10's prefactors, which treat the adatom alone, on a held slab, as a quantum harmonic oscillator. The prefactors haven't been checked against measurements, and an error of 0.1 eV in a barrier changes a rate 49-fold at 25 °C and 5.6-fold at 400 °C.", "hopping, in the easiest direction": {"prefactor": "3.0e12, 2.9e12, 2.9e12, 2.9e12 (from vibrations of 3.2, 3.2 and 5.8 THz at the site, and 3.4 and 5.8 THz across the saddle)", "r²SCAN+rVV10": "2.9e6, 4.7e7, 1.1e9, 6.4e9", "PBEsol": "8.8e5, 1.8e7, 5.6e8, 3.8e9", "RPBE": "1.3e7, 1.5e8, 2.6e9, 1.2e10", "fastest_over_slowest": "15, 8.5, 4.6, 3.3"}}, "routes_in_r²SCAN+rVV10": {"barrier for hopping, in the easiest direction": "Routes of this height span the whole plane. On the corrected potential one of them has 2 moves, of 2.7 and 2.7 Å, and advances by (-2.7, 4.7) Å."}, "sites_and_saddles_in_r²SCAN+rVV10": {"lowest site": {"place": "an hcp hollow (above an atom of the second layer)", "nearest_neighbours_A": "3 Ru at 2.42", "height_over_the_clean_slab's_outermost_atom_A": 1.82, "most_displaced_atom_of_the_slab": "Ru, by 0.07 Å", "adatom's_Bader_charge_e": 0.2, "adatom's_Hirshfeld_moment_muB": 2.29, "cell's_moment_muB": 3.79, "change_in_the_work_function_eV": -0.4, "atoms_around_the_adatom_A": "Co 0.00 0.00 0.00; Ru 0.00 1.61 -1.81; Ru -1.40 -0.81 -1.81; Ru 1.39 -0.81 -1.81; Mo -2.70 1.55 -1.80; Mo 2.69 1.56 -1.80; Mo 0.00 -3.11 -1.80; Ru 0.00 0.00 -3.87"}, "saddle of the hop": {"energy_over_the_lowest_site_eV": 0.355, "place": "0.2 Å from a bridge", "nearest_neighbours_A": "1 Ru at 2.35, 1 Mo at 2.47", "height_over_the_clean_slab's_outermost_atom_A": 1.93, "most_displaced_atom_of_the_slab": "Mo, by 0.08 Å", "adatom's_Bader_charge_e": 0.12, "adatom's_Hirshfeld_moment_muB": 2.14, "cell's_moment_muB": 2.97, "change_in_the_work_function_eV": -0.44, "adatom's_rough_share_of_the_motion_along_the_path": 0.97, "atoms_around_the_adatom_A": "Co 0.00 0.00 0.00; Ru -1.29 0.17 -1.96; Mo 1.55 0.17 -1.92; Ru 0.11 -2.13 -1.89; Ru 0.13 2.49 -1.91; Ru -2.57 -2.16 -1.94; Ru 2.83 -2.16 -1.94; Ru -2.59 2.53 -1.94; Ru 0.13 0.95 -4.02"}, "other site 1": {"energy_over_the_lowest_site_eV": 0.098, "place": "an fcc hollow (above no atom of the second layer)", "nearest_neighbours_A": "3 Ru at 2.47", "height_over_the_clean_slab's_outermost_atom_A": 1.89, "most_displaced_atom_of_the_slab": "Ru, by 0.04 Å", "adatom's_Bader_charge_e": 0.22, "adatom's_Hirshfeld_moment_muB": 2.25, "cell's_moment_muB": 3.24, "change_in_the_work_function_eV": -0.43, "atoms_around_the_adatom_A": "Co 0.00 0.00 0.00; Ru 0.00 -1.59 -1.89; Ru -1.38 0.80 -1.89; Ru 1.38 0.80 -1.89; Mo -2.69 -1.55 -1.89; Mo 2.69 -1.55 -1.89; Mo 0.00 3.11 -1.89"}, "other site 2": {"energy_over_the_lowest_site_eV": 0.116, "place": "an hcp hollow (above an atom of the second layer)", "nearest_neighbours_A": "2 Ru at 2.41, 1 Mo at 2.54", "height_over_the_clean_slab's_outermost_atom_A": 1.85, "most_displaced_atom_of_the_slab": "Mo, by 0.06 Å", "adatom's_Bader_charge_e": 0.11, "adatom's_Hirshfeld_moment_muB": 2.12, "cell's_moment_muB": 3.17, "change_in_the_work_function_eV": -0.38, "atoms_around_the_adatom_A": "Co 0.00 0.00 0.00; Ru -0.15 1.54 -1.85; Ru 1.25 -0.90 -1.85; Mo -1.54 -0.89 -1.82; Ru 2.56 1.48 -1.85; Ru -0.14 -3.20 -1.85; Ru -2.84 1.48 -1.85; Ru -0.15 -0.09 -3.93"}}, "clean_surface": {"work_function_eV": {"r²SCAN+rVV10": 5.12, "PBEsol": 5.12, "RPBE": 4.78}, "top_layer's_d_band_centre_from_the_Fermi_level_eV": {"r²SCAN+rVV10": {"Mo": -0.35, "Ru": -1.5}}}, "free_atom": {"moment_muB": {"r²SCAN+rVV10": 3.0, "PBEsol": 3.0, "RPBE": 3.0}}, "run_times": ["r²SCAN+rVV10 relaxation of a bulk metal in the DFT code (2 atoms): 12 s on 8 vCPUs (AMD EPYC).", "r²SCAN+rVV10 relaxation of a clean slab (64 atoms): 632 s on 16 vCPUs (AMD EPYC).", "search for sites and paths on the learned potential PET-OMat-S v1.0.0 (65 atoms): 116 s on 8 vCPUs (Intel Xeon).", "r²SCAN+rVV10 single points that steer the search in the DFT code, 3 runs (65 atoms): 21 to 33 s each on one H100.", "search for sites and paths on the learned potential PET-OMat-S v1.0.0, corrected to the DFT points so far, 3 runs (65 atoms): 74 to 310 s each on 8 vCPUs (AMD EPYC).", "r²SCAN+rVV10 points that settle a minimum, and its search for lower states, in the DFT code, 3 runs (65 atoms): 43 to 79 s each on one H100.", "r²SCAN+rVV10 points that settle a saddle, and its search for lower states, in the DFT code (65 atoms): 68 s on one H100.", "r²SCAN+rVV10 single point of a clean slab, with the search for lower states, in the DFT code (64 atoms): 45 s on one H100.", "r²SCAN+rVV10 states of a free atom in the DFT code (1 atoms): 152 s on 8 vCPUs (AMD EPYC).", "r²SCAN+rVV10 single points for the adatom's vibrations in the DFT code, 2 runs (65 atoms): 51 to 53 s each on one H100.", "PBEsol relaxation of a bulk metal in the DFT code (2 atoms): 8 s on 8 vCPUs (AMD EPYC).", "PBEsol relaxation of a clean slab, 2 runs (64 atoms): 23 to 190 s each on 16 vCPUs (AMD EPYC).", "PBEsol single point of a clean slab, with the search for lower states, in the DFT code (64 atoms): 197 s on 16 vCPUs (AMD EPYC).", "PBEsol states of a free atom in the DFT code (1 atoms): 26 s on 8 vCPUs (AMD EPYC).", "PBEsol points that settle a minimum, and its search for lower states, in the DFT code, 3 runs (65 atoms): 26 to 30 s each on one H100.", "PBEsol points that settle a saddle, and its search for lower states, in the DFT code (65 atoms): 37 s on one H100.", "RPBE relaxation of a bulk metal in the DFT code (2 atoms): 8 s on 8 vCPUs (AMD EPYC).", "RPBE relaxation of a clean slab, 2 runs (64 atoms): 21 to 209 s each on 16 vCPUs (AMD EPYC).", "RPBE single point of a clean slab, with the search for lower states, in the DFT code (64 atoms): 215 s on 16 vCPUs (AMD EPYC).", "RPBE states of a free atom in the DFT code (1 atoms): 30 s on 8 vCPUs (AMD EPYC).", "RPBE points that settle a minimum, and its search for lower states, in the DFT code, 3 runs (65 atoms): 31 to 35 s each on one H100.", "RPBE points that settle a saddle, and its search for lower states, in the DFT code (65 atoms): 34 s on one H100."]}